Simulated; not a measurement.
{"what": "The passage of one Cs atom through monolayer 1H-WS₂ with two S vacancies, one in each face and as close as they can be.", "series": ["Metals through monolayer 1H-WS₂ with two S vacancies, one in each face and as close as they can be (the metal changes)", "Cs through openings in monolayer 1H-WS₂ (the opening changes)", "Cs through sheets with two chalcogen vacancies, one in each face and as close as they can be (the sheet changes)"], "method": "Plane-wave PAW DFT in our DFT code, with a smooth cutoff about 330 eV, Gaussian smearing of 0.01 eV, a dipole correction and a search for lower electronic states at each minimum and top. Structures, and every value that names no other method, are from r²SCAN+rVV10 on Γ alone, at its own lattice constant. The values of HSE06+rVV10, rev-vdW-DF2, RPBE are single points at those structures, and not their own minima or saddles. HSE06's rVV10 has our DFT code's own fitted damping. RPBE has no dispersion. Each value under energies includes the change that r²SCAN+rVV10 gave on a Γ-centred 3×3 k-mesh. The periodic cell is neutral, with one guest, and the sheet free-standing, with no substrate, metal film or field. Energies are static, with no zero-point or thermal terms, and with collinear spin and no spin–orbit coupling.", "search": "The learned potential PET-MAD-S 1.6 proposed the structures: it dropped the atom on up to ten spots of each face (or of one, where they're alike) and put it at 16 random places in the sheet, all within 2.4 Å of the defect's middle, and relaxed 9 ways through, of which 3 had their minima relaxed in DFT. The minima and tops given here were then relaxed in r²SCAN+rVV10, with every atom free and the cell fixed, the tops by a climbing elastic band. The atom was also dropped into the widest channel in r²SCAN+rVV10 itself. The path is the lowest over all those hops, which may be joined through copies by symmetry. Hops that looked far lower than the highest weren't climbed. No path was tried on which the atom stays behind in place of one of the sheet's, so a lower route may exist.", "lab_check": "The barriers are unchecked, as we found no measured one for a metal's passage through a known opening. Against related measurements, mostly on supported sheets or bulk crystals, r²SCAN+rVV10 missed two of our marks. Taking a top under the free atom's energy plus 0.3 eV as passable, it gave 4 of 5 reported outcomes (3 of them inferred with DFT's help), but not the only one that was blocked, Au at bilayer silica. For K on graphene it gave a binding 46% (0.46 eV) stronger, and a height just over 7% lower, than those on graphite, against marks of 25% and 7%. It met our marks on 6 bond lengths in graphene's holes (1.2% off on average; 4 are EXAFS fits of N-doped carbon powders) and on adatoms' sites and magnetism (5 of 6 right, but not Co's site).", "known_errors": "The search can miss a lower path or minimum. A second one, with other random starts and twice the effort, moved 5 of 58 random cases' barriers by over 0.1 eV: one down by 0.4 eV (53%), and four up by 8 to 14%. Another learned potential led DFT to a barrier over 0.1 eV lower in 2 of 27 (by 4 to 5%), and to such a deeper minimum in 1 of 28 (by 7% of its binding). Cells about twice as large moved 10 barriers by 0.05 eV on average (1.5% of their mean, but 45% of the smallest), and their binding energies by up to 7%, though the cases that depend most on the k-mesh weren't among them. In 4 cases VASP, on the same structures, differed by up to 0.02 eV in the barrier (at most 8%) and up to 0.13 eV in the binding energy (29% of that one).", "definitions": "A minimum counts if the guest has pulled none of the sheet's atoms from its place and lies within 3.2 Å of the defect's axis, or else only where no other was found. A landing is the lowest such one that an atom dropped from that side relaxed into, which can lie within the sheet, or at which the proposed paths stopped at over 2.1 Å from the middle on that side, if the way from there has the same top. A barrier is the path's top over that landing, so it leaves out the energy to get away again afterwards. The binding energy is the free atom's and the empty sheet's, less that of the deepest minimum that counts, which needn't lie on the path. A height is over the sheet's middle plane, as that lies about the atom. The solid metal is bcc Cs.", "empty_sheet": {"cell": "W27S52", "unstrained_lattice_constant_A": 3.17, "faces_are_alike": true, "widest_straight_channel_radius_to_the_nuclei_A": 1.73, "cell_moment_muB": {"r²SCAN+rVV10": 0.0, "HSE06+rVV10": 0.0, "rev-vdW-DF2": 0.0, "RPBE": 0.0}, "highest_filled_and_lowest_empty_level_from_the_upper_vacuum_eV": {"r²SCAN+rVV10": [-5.91, -4.51], "HSE06+rVV10": [-6.18, -4.34]}, "about": "This is the lowest form that was found from starts near the plain cut. One whose atoms have hopped to other sites could be lower.", "largest_move_as_the_opening_relaxed_A": 0.19}, "free_atom_moment_muB": {"r²SCAN+rVV10": 1.0, "HSE06+rVV10": 1.0, "rev-vdW-DF2": 1.0, "RPBE": 1.0}, "energies": {"barrier_from_above_eV": {"r²SCAN+rVV10": 10.52, "HSE06+rVV10": 9.87, "rev-vdW-DF2": 10.42, "RPBE": 11.2}, "binding_energy_eV": {"r²SCAN+rVV10": 2.93, "HSE06+rVV10": 2.95, "rev-vdW-DF2": 2.58, "RPBE": 2.06}, "top_over_the_free_atom_eV": {"r²SCAN+rVV10": 7.59, "HSE06+rVV10": 6.91, "rev-vdW-DF2": 7.83, "RPBE": 9.15}, "deepest_minimum_over_the_solid_metal_eV": {"r²SCAN+rVV10": -2.15}, "top_over_the_solid_metal_eV": {"r²SCAN+rVV10": 8.37}, "deepest_minimum_over_an_adatom_on_the_perfect_sheet_eV": {"r²SCAN+rVV10": -1.23, "HSE06+rVV10": -1.31, "rev-vdW-DF2": -1.2, "RPBE": -1.17}, "top_over_an_adatom_on_the_perfect_sheet_eV": {"r²SCAN+rVV10": 9.29, "HSE06+rVV10": 8.55, "rev-vdW-DF2": 9.22, "RPBE": 10.04}}, "agreement": {"barrier_from_above": "The 4 functionals span 1.33 eV (13% of r²SCAN+rVV10's value), and agree on the sign.", "binding_energy": "The 4 functionals span 0.89 eV (30% of r²SCAN+rVV10's value), and agree on the sign.", "top_over_the_free_atom": "The 4 functionals span 2.24 eV (30% of r²SCAN+rVV10's value), and agree on the sign."}, "rates": {"about": "log₁₀ of the passages a second of an atom at the upper landing, by Arrhenius's law with an assumed, and not calculated, attempt frequency of 10¹³ per second. It leaves out getting away on the far side, and the atom's leaving by easier ways.", "at_100_C": {"r²SCAN+rVV10": -129.1, "HSE06+rVV10": -120.3, "rev-vdW-DF2": -127.7, "RPBE": -138.3, "spread_in_decades": 18.0}, "at_400_C": {"r²SCAN+rVV10": -65.8, "HSE06+rVV10": -60.9, "rev-vdW-DF2": -65.0, "RPBE": -70.9, "spread_in_decades": 10.0}}, "landing_from_above": {"height_A": 3.71, "nearest_neighbours_A": {"S": [3.71, 3.72, 3.72], "W": [4.04, 4.07, 4.08]}, "guest_hirshfeld_moment_muB": 0.01, "guest_bader_charge_e": 0.88, "largest_move_of_a_sheet_atom_A": 0.1, "cell_moment_muB": {"r²SCAN+rVV10": 1.0, "HSE06+rVV10": 1.0, "rev-vdW-DF2": 1.0, "RPBE": 1.0}, "highest_filled_and_lowest_empty_level_from_the_upper_vacuum_eV": {"r²SCAN+rVV10": [-4.01, -3.56], "HSE06+rVV10": [-4.31, -3.4]}}, "top_of_the_path": {"height_A": 0.0, "nearest_neighbours_A": {"W": [2.51, 2.51, 2.79, 3.63, 3.63, 3.99], "S": [3.35, 3.35, 3.35, 3.35]}, "guest_hirshfeld_moment_muB": 0.11, "guest_bader_charge_e": 0.36, "sheet_bonds_opened": ["W–W from 2.84 to 4.71 Å", "W–W from 2.84 to 4.71 Å", "W–W from 2.84 to 4.08 Å"], "sheet_bonds_made": ["S–W from 4.14 to 2.59 Å", "S–W from 4.14 to 2.59 Å"], "largest_move_of_a_sheet_atom_A": 1.52, "cell_moment_muB": {"r²SCAN+rVV10": 1.0, "HSE06+rVV10": 1.0, "rev-vdW-DF2": 1.0, "RPBE": 1.0}, "highest_filled_and_lowest_empty_level_from_the_upper_vacuum_eV": {"r²SCAN+rVV10": [-4.91, -4.46], "HSE06+rVV10": [-5.26, -4.33]}, "energy_of_bending_the_sheet_alone_eV": 7.47}, "path": {"about": "From above to below, in r²SCAN+rVV10, without the finer mesh. Energies count from the landing from above, and the images' include the smearing's entropy.", "steps": [{"minimum_eV": 0.0, "height_A": 3.71, "nearest_neighbours_A": {"S": [3.71, 3.72, 3.72], "W": [4.04, 4.07, 4.08]}}, {"hop": "climbed", "top_eV": 10.46, "images_height_A": [3.71, 3.28, 2.44, 1.31, 0.0, -1.31, -2.44, -3.25, -3.71], "images_eV": [0.0, 2.67, 6.13, 9.03, 10.46, 9.03, 6.13, 2.58, 0.0], "images_cell_moment_muB": [1.0, 1.0, 1.0, 1.0, 1.0, 1.0, 1.0, 1.0, 1.0]}, {"minimum_eV": 0.0, "height_A": -3.71, "nearest_neighbours_A": {"S": [3.71, 3.72, 3.72], "W": [4.04, 4.07, 4.08]}}], "crosses_this_far_from_the_axis_A": 0.4, "higher_paths_tops_eV": [10.85, 11.24]}, "structures": {"about": "Cartesian positions in Å, from r²SCAN+rVV10, of the guest and of 24 of the sheet's atoms about its way.", "cell": [[14.265, 8.236, 0.0], [-14.265, 8.236, 0.0], [0.0, 0.0, 17.0]], "empty": ["W 3.12 -1.80 0.00", "W 1.42 0.82 0.00", "S 3.05 0.02 1.56", "S 3.05 0.02 -1.56", "W 4.71 0.92 0.00", "W -1.42 0.82 0.00", "W -3.15 3.62 0.00", "S -1.54 2.64 1.56", "S -1.54 2.64 -1.56", "W 0.00 3.60 0.00", "S 1.54 2.64 1.56", "S 1.54 2.64 -1.56", "W 3.15 3.62 0.00", "W -1.56 -4.54 0.00", "W -3.12 -1.80 0.00", "S -1.51 -2.65 1.56", "S -1.51 -2.65 -1.56", "W 1.56 -4.54 0.00", "W 0.00 -1.64 0.00", "S 1.51 -2.65 1.56", "S 1.51 -2.65 -1.56", "W -4.71 0.92 0.00", "S -3.05 0.02 1.56", "S -3.05 0.02 -1.56"], "landing_from_above": ["Cs 0.02 0.00 3.70", "W 3.11 -1.79 -0.01", "W 1.43 0.89 -0.02", "S 3.06 0.03 1.55", "S 3.07 0.03 -1.56", "W 4.72 0.92 0.00", "W -1.40 0.76 -0.01", "W -3.14 3.61 0.00", "S -1.51 2.62 1.55", "S -1.52 2.63 -1.56", "W 0.02 3.62 -0.01", "S 1.56 2.67 1.56", "S 1.56 2.68 -1.58", "W 3.16 3.64 0.00", "W -1.57 -4.55 0.00", "W -3.14 -1.83 0.00", "S -1.54 -2.68 1.57", "S -1.55 -2.69 -1.58", "W 1.56 -4.53 0.00", "W -0.09 -1.66 -0.02", "S 1.49 -2.64 1.54", "S 1.50 -2.65 -1.56", "W -4.70 0.91 0.00", "S -3.05 -0.01 1.56", "S -3.06 0.00 -1.57"], "top_of_the_path": ["Cs 0.32 0.18 0.00", "W 3.21 -2.01 0.00", "W 2.73 1.58 0.00", "S 3.26 -0.15 1.57", "S 3.26 -0.15 -1.57", "W 5.02 0.63 0.00", "W -1.96 1.22 0.00", "W -3.22 3.76 0.00", "S -1.66 2.92 1.63", "S -1.66 2.92 -1.63", "W -0.14 3.79 0.00", "S 1.50 2.90 1.57", "S 1.50 2.90 -1.57", "W 3.05 4.04 0.00", "W -1.67 -4.60 0.00", "W -3.13 -1.81 0.00", "S -1.61 -2.78 1.61", "S -1.60 -2.78 -1.61", "W 1.64 -4.67 0.00", "W 0.07 -2.31 0.00", "S 1.70 -2.90 1.63", "S 1.69 -2.90 -1.63", "W -4.81 0.85 0.00", "S -3.21 0.00 1.61", "S -3.21 0.00 -1.61"]}, "run_times": ["relaxation with r²SCAN+rVV10 in our DFT code (3 atoms): 5 s on 8 vCPUs (AMD EPYC).", "starting structures, relaxed by the learned potential PET-MAD-S 1.6 (79 atoms): 45 s on 4 vCPUs (AMD EPYC).", "r²SCAN+rVV10 relaxations in our DFT code, with searches for lower electronic states, 23 runs (79 to 80 atoms): 65 to 551 s each on 16 vCPUs (AMD EPYC, Intel Xeon).", "a search for resting places and paths, by the learned potential PET-MAD-S 1.6 (80 atoms): 2,334 s on 8 vCPUs (Intel Xeon).", "r²SCAN+rVV10 climbing elastic band in our DFT code, with a search for lower electronic states at its top, 3 runs (80 atoms): 1,231 to 2,030 s each on 16 vCPUs (AMD EPYC, Intel Xeon, Intel Xeon 6975P-C).", "single points in our DFT code, with searches for lower electronic states, by r²SCAN+rVV10, rev-vdW-DF2, RPBE, 4 runs (1 to 80 atoms): 49 to 1,477 s each on 16 vCPUs (AMD EPYC, Intel Xeon).", "HSE06+rVV10 single point in our DFT code, started from r²SCAN+rVV10's, with searches for lower electronic states, 2 runs (80 atoms): 1,112 to 1,160 s each on 16 vCPUs (Intel Xeon).", "single points in our DFT code, with searches for lower electronic states, by r²SCAN+rVV10 (79 atoms): 856 s on 16 vCPUs (AMD EPYC 9755).", "HSE06+rVV10 single point in our DFT code, started from r²SCAN+rVV10's, with searches for lower electronic states, 2 runs (1 to 79 atoms): 10 to 28 s each on one H200.", "r²SCAN+rVV10 relaxation of the solid metal in our DFT code (1 atoms): 21 s on 8 vCPUs (AMD EPYC)."]}